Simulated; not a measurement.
{"formula": "HfCoSb", "space_group": "F-43m", "property": "point defect", "of": {"defect": "Te on Sb's site"}, "method": {"name": "r²SCAN supercell at one k-point, searched from several starting structures in PBEsol, corrected for its size, and set against HSE06's band edges", "program": "VASP 6.6.1, with our DFT code for the band edges and the permittivity, and pydefect 0.10.1 for the correction"}, "notes": ["Charges from +1 to −1 were calculated, in a supercell of 48 atoms whose images lie 10.4 Å apart. There, at one mean-value k-point, away from Γ, VASP relaxed ten defect structures with PBEsol, and then, with r²SCAN, the best at each charge that the defect held. A relaxation stops, often at its first step in the second functional, once it is predicted to gain under 4 meV more in the first or 8 meV in the second, and that gain is counted. One that runs out of steps may have up to 50 meV left. The size correction (after Kumagai and Oba) uses a static permittivity of 24.", "Only the nearest neighbours are listed, so longer bonds may be left out. HSE06 may make the gap of a non-magnetic compound of Co far too wide, as it does pyrite's by over 1 eV, so levels may lie nearer one edge or both than is given. The edges' error also passes into the formation energies of charged states, and of those with a shallow or localised carrier.", "The remaining notes are on the crystal's structure and ground state.", "The gap in r²SCAN is typically 20 to 30% too narrow, by our tests."], "caution": "Some of these results are doubtful; see the notes after them.", "values": {"host_band_gap_eV": 1.48, "stable_charges": [1, 0], "further_charges_may_be_stable": true, "transition_levels": [{"charges": "+1/0", "above_valence_band_eV": 1.44, "below_conduction_band_eV": 0.03, "kind": "shallow donor"}], "formation_energy_with_fermi_level_at_valence_band_top_eV": {"+1": -0.71, "0": 0.73}, "formation_energy_with_fermi_level_in_mid_gap_eV": 0.03, "growth_for_these_energies": {"favours_the_defect": "most", "chemical_potentials_from_elements_at_0_K_eV": {"Te": -1.11, "Sb": -1.25}, "in_equilibrium_with": ["solid Hf₆Co₂₃ from the Materials Project", "solid HfCo from the Materials Project", "solid HfTe₂ from the Materials Project"]}}, "structure": {"cell": {"a": 6.028}, "sites": [["Hf", "4a", 0, 0, 0], ["Co", "4c", 0.25, 0.25, 0.25], ["Sb", "4b", 0.5, 0.5, 0.5]], "relaxed_in": "r²SCAN", "starting_structure": "a calculated one from the Open Quantum Materials Database"}, "ground_state": {"method": "r²SCAN", "program": "our DFT code", "energy_above_hull_meV_per_atom": 0, "magnetic_order": "none"}, "notes_on_the_results": {"notes": ["Aligned by the mean electrostatic potential, HSE06's valence-band top lies 0.15 eV below r²SCAN's, and its conduction-band bottom 0.03 eV above r²SCAN's, whose gap is 1.30 eV with the supercell's settings. These values leave out spin–orbit coupling, which narrows the ground state's gap by 0.03 eV. Unless it is said below, a deep level stays put while those edges move, so its depth changes by that edge's shift.", "The level (+1/0) is shallow: no deeper state of its electron was found by a search that began in PBEsol, and a hydrogen-like model with a calculated band mass of 1.5 free-electron masses binds it by roughly 0.034 eV.", "At a charge of +1, it has 4 Co at 2.58 Å and 6 Hf at 3.04 Å, where Sb had 4 Co at 2.61 Å and 6 Hf at 3.01 Å.", "This method can miss carriers that trap themselves on low-spin Co in its oxides, so it may miss one on Co here, and a shallow level may in truth be deep. At a charge of −1 the extra electrons spread widely from each of the search's usual starting structures that settled in PBEsol, whose conduction band lies too low. So four distorted starting structures were relaxed again at a k-point where that band lies 0.32 eV higher. None gave a settled structure with those electrons localised in the gap. A DX centre isn't ruled out.", "With the Fermi level less than 0.71 eV above the valence-band top its energy is below zero, so it would form until it had pushed the Fermi level back."], "on_the_method": {"known_error": "Twenty donors' levels were 0.15 eV from measured ones on average, but the seven deeper than 0.1 eV were 0.4 off and the worst 1.4; formation energies were 0.5 eV off for Schottky and Frenkel pairs, nearly all in halides, and a like calculation of neutral oxygen vacancies was 0.8 eV off."}}, "run_times": {"this_property": ["Our DFT code, r²SCAN single point (3 atoms, 6×6×6 k-mesh): 4 s on 4 vCPUs (Intel Xeon).", "Our DFT code, HSE06 single point with band energies (3 atoms, 7×7×7 k-mesh, bands at 4 k-points): 31 s on 16 vCPUs (Intel Xeon).", "Our DFT code, r²SCAN single point with band energies (3 atoms, 7×7×7 k-mesh, bands at 4 k-points): 3 s on 4 vCPUs (Intel Xeon).", "Our DFT code, r²SCAN DFPT Γ-point phonons, permittivity and Born charges with their ground state (3 atoms, 7×7×7 k-mesh, further k-points of its own for the field's response): 13 s on 4 vCPUs (AMD EPYC).", "pydefect, finite-size charge corrections, 9 runs: 1 to 2 s each on 4 vCPUs, summing to 17 s.", "Its runs, timed or not, include those on the perfect crystal, and any on an element, but not those behind its hull of competing phases."]}}